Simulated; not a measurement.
{"formula": "Rb2WO4", "space_group": "C2/m", "property": "point defect", "of": {"defect": "Rb vacancy", "site": ["Rb", "4i", 0.0104, 0, 0.2368]}, "method": {"name": "r²SCAN supercell at one k-point, searched from several starting structures in PBEsol, corrected for its size, and set against HSE06's band edges", "program": "VASP 6.6.1, with our DFT code for the band edges and the permittivity, and pydefect 0.10.1 for the correction"}, "notes": ["The remaining notes are on the crystal's structure and ground state.", "In a wide-gap oxide of Ti, V, Nb, Ta, Mo or W, the gap in r²SCAN is typically 0 to 15% below the measured edge of absorption, by our tests."], "caution": "Some of these results are doubtful; see the notes after them.", "structure": {"cell": {"a": 12.874, "b": 6.27, "c": 7.874, "beta": 115.82}, "sites": [["Rb", "4i", 0.0104, 0, 0.2368], ["Rb", "4i", 0.3444, 0, 0.2553], ["W", "4i", 0.3257, 0, 0.7774], ["O", "4i", 0.1746, 0, 0.6258], ["O", "4i", 0.4097, 0, 0.6472], ["O", "8j", 0.1421, 0.2681, 0.0782]], "relaxed_in": "r²SCAN", "starting_structure": "a measured one from the Crystallography Open Database"}, "values": {"stable_charges": null, "transition_levels": null, "formation_energy_with_fermi_level_at_valence_band_top_eV": null, "formation_energy_with_fermi_level_in_mid_gap_eV": null}, "ground_state": {"method": "r²SCAN", "program": "our DFT code", "energy_above_hull_meV_per_atom": 0, "magnetic_order": "none"}, "notes_on_the_results": {"notes": ["Charges from +1 to −1 were calculated, in a supercell of 56 atoms whose images lie 10.1 Å apart. There, at one mean-value k-point, away from Γ, VASP relaxed eight defect structures with PBEsol, and then, with r²SCAN, the best at each charge that the defect held. A relaxation stops, often at its first step in the second functional, once it is predicted to gain under 4 meV more in the first or 8 meV in the second, and that gain is counted. One that runs out of steps may have up to 50 meV left. The size correction (after Kumagai and Oba) uses a static permittivity of 5.0 to 8.0 by axis. Of two sites it is on the one that is lowest at a charge of −1, by 0.11 eV in PBEsol. Its other charges were started only there, and on another site its levels may differ.", "The band edges are HSE06's, by our DFT code, 6.2 eV apart. Aligned by the mean electrostatic potential, HSE06's valence-band top lies 0.71 eV below r²SCAN's, and its conduction-band bottom 0.23 eV above r²SCAN's, whose gap is 5.24 eV with the supercell's settings. These values leave out spin–orbit coupling, which hardly changes the ground state's gap. Unless it is said below, a deep level stays put while those edges move, so its depth changes by that edge's shift.", "The defect's levels aren't settled, since at a charge of +1 the whole cell rearranged. Started from the same rearrangement, the perfect supercell gains nothing that matters in PBEsol, so the rearrangement is the defect's own, and reaches too far for this cell.", "The study goes on without counting those runs of the defect, so none of the numbers below is settled. That leaves no calculated state at a charge of +1, though one there may be stable. It may lie far lower, so any formation energy below may be far too high, and any charge beyond those that were calculated is a guess. As the Fermi level rises through the gap, the defect's charge goes from 0 to −1. (0/−1) lies 1.41 eV above the valence-band top and 4.77 eV below the conduction-band bottom: its hole traps itself on a single O (one with 3 Rb and 1 W neighbours). That comes from the closed shell's own orbital, counted from the band edge, which avoids the self-interaction that spreads such a carrier. This level moves with that edge, so HSE06's shift is no part of its depth.", "At a charge of −1, its 8 nearest O (at first 2.87 to 3.30 Å away) move about 0.15 Å outwards. At a charge of 0 the defect has the trapped hole. 66% of its orbital is on one O, with 22% on another O nearby. The first O's bond to W, of 1.78 Å, lengthens by 0.12 Å, and its 3 bonds to Rb, of 2.83 to 2.93 Å, change by between −0.05 and +0.16 Å. The O moves 0.22 Å relative to those neighbours. Farther out, one O at 3.45 Å moves most, by 1.38 Å.", "Formation energy, not settled: 0.56 eV with the Fermi level in mid-gap (2.24 eV at the valence-band top and −2.53 eV at the conduction-band bottom), under the conditions of growth that favour the defect most, with a chemical potential, counted from the element at 0 K, of −2.86 eV for Rb, in equilibrium with O₂ gas at 1000 K and 1 bar and solid Rb₂W₂O₇ from the Materials Project. Under the conditions that favour it least, it costs 2.78 eV more. Where the energy is below zero, the defect would form until it had moved the Fermi level.", "At a charge of 0 the defect can capture an electron from the conduction-band bottom, which frees 4.77 eV. Its luminescence isn't settled, since its levels aren't, so these numbers are only for information. The atoms then move, by 13.8 amu^½ Å in mass-weighted distance, and give 2.41 eV to phonons, so the emission peaks at 2.35 eV. Of that relaxation, 0.42 eV is the correction for the cell's size, mostly for the ions' polarisation beyond it. The motion and its forces are only those within the cell. By the forces that set off that motion, the phonons' mean energy is 39 meV, and so the Huang–Rhys factor is 62. That makes the band 0.72 eV wide at half its height in the cold, and 0.90 eV at 300 K. The two states' parabolas cross 0.57 eV up, which is the classical barrier to capture without light. Any error in HSE06's gap passes into these energies.", "At a charge of +1 at least one starting structure didn't settle, or rearranged the whole cell, and is left out.", "These further numbers aren't settled. A state at a charge of +1 isn't counted, since the whole cell rearranged. If it is counted, then by r²SCAN's own states, at +1 and −1, without the trapped one, (+1/−1) lies 0.76 eV above the valence-band top."], "on_the_method": {"known_error": "This sort of defect wasn't checked systematically, but donors' levels deeper than 0.1 eV were 0.4 eV from measured ones on average, and anion vacancies' 0.6 eV; formation energies were 0.5 eV off for Schottky and Frenkel pairs, nearly all in halides, and a like calculation of neutral oxygen vacancies was 0.8 eV off."}}, "run_times": {"this_property": ["Our DFT code, r²SCAN single point (14 atoms, 36 k-points): 11 s on 4 vCPUs (Intel Xeon Platinum 8259CL).", "Our DFT code, HSE06 single point with band energies (14 atoms, 3×3×3 k-mesh, bands at 3 k-points): 88 s on 16 vCPUs (Intel Xeon).", "Our DFT code, r²SCAN single point with band energies (14 atoms, 75 k-points, bands at 4 k-points): 16 s on 4 vCPUs (Intel Xeon 6975P-C).", "Our DFT code, r²SCAN DFPT Γ-point phonons, permittivity and Born charges with their ground state (14 atoms, 36 k-points, further k-points of its own for the field's response): 51 s on 4 vCPUs (Intel Xeon 6975P-C).", "pydefect, finite-size charge corrections, 15 runs: 2 to 4 s each on 4 vCPUs, summing to 39 s.", "Its runs, timed or not, include those on the perfect crystal, and any on an element, but not those behind its hull of competing phases."]}}